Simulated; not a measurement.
{"title": "Diffusion of Zr through Ru₂Al₃, by Ru vacancies", "series": ["Guests in Ru₂Al₃, on the Ru site", "Zr in intermetallic compounds, on a host atom's site"], "method": "Plane-wave PAW DFT in our DFT code, in a neutral periodic cell of the ideal crystal, of fixed size, at 0 K, with no zero-point energy or spin–orbit coupling. The learned potential PET-MAD-S 1.6 proposed starting structures, and gives none of the values. r²SCAN relaxed them with quicker settings: a 2×2×2 k-mesh, a smearing of 0.2 eV, coarser grids, larger cores for a host's late metals, and plane waves that fade out around 390 eV. r²SCAN's energies are single points at those structures, on a 5×5×5 mesh (interpolated from a coarser one) with that cutoff at 450 eV and a search for lower electronic and magnetic states, and are extrapolated from a smearing of 0.1 eV to none. PBEsol, RPBE and optB86b-vdW gave single points on the coarse mesh, with spin only where r²SCAN has moments and with those structures stretched to each one's own lattice, and take r²SCAN's correction for the mesh.", "search": "The potential found 29 forms and tried 102 paths between them. r²SCAN then made 17 relaxations, screened the saddles that could matter by single points, and made 6 climbing-image elastic bands, from bent starts. No saddle's vibrations were calculated. The search allows one vacancy, within 5.5 Å of the guest, and at most one host atom on a wrong site, so it leaves out clusters of vacancies. This is diffusion through the perfect lattice, while in a real film grain boundaries are often much faster.", "definitions": "The migration barrier is the highest saddle of the lowest path found on which the guest can travel without end, over the defect's lowest form. The pair has to travel as a whole, so the vacancy must also get round the guest, or leave it and come back. A binding energy is positive where the two attract. The activation energies are the highest saddle over the lone guest on its site, with and without the cost of making the vacancy, and hold at low temperature while few guests are paired. But where a vacancy costs less than the binding energy, most guests on these sites are paired in equilibrium, so the one with equilibrium vacancies counts from the pair, and equals the migration barrier. Clusters aren't allowed for. A guest that prefers another sort of site has to pay that difference too. A removed host atom goes to a reservoir at either of two limits. Each is where the host meets that pure element (hexagonal close-packed Ru; face-centred cubic Al) or, if that comes first, where the other element's vacancies cost nothing. Each method has its own limits, which are named as in r²SCAN. These are outer bounds, which ignore antisites, the host's other compounds and any that the guest would form. A relaxation volume is by how much the defect would swell the crystal at a fixed shape (which the bulk modulus also assumes), and directions are on the conventional cell's three axes.", "known_errors": "Against measurements, the main method's activation energies with equilibrium vacancies, taken at a pure element's chemical potential or midway between the two and not at these records' narrower limits, were 51% off on average (2.25 eV, and at worst 101% too high, for Mo in MoSi₂) for 10 cases in TiC, ZrC, NbC, NiAl, MoSi₂, TiSi₂, CoSi₂ and TiN, and 9 were too high. That misses our mark for the values. The other functionals erred alike. The cell's size and the search's limits explain a part. The rest, which wasn't tested, is probably that real samples are off stoichiometry, and diffuse by clusters of defects or along boundaries. So diffusion in a real film may be many decades faster. The barrier wasn't checked apart from the other terms. In tests, a final mesh 1.6 times as dense moved 9 barriers by 0.01 eV on average (0.4% of their size, and 0.03 eV at most), and 21 vacancies' formation energies by 0.03 eV on average (1.4% of their size, and 0.13 eV at most). Cells of twice the size moved 14 barriers by 0.09 eV on average (3.0% of their size, and 0.39 eV at most), and 12 vacancies' formation energies by 0.07 eV on average (2.3% of their size, and 0.29 eV at most). VASP in our DFT code's place moved 7 barriers by 0.01 eV on average (0.3% of their size, and 0.02 eV at most), and 4 vacancies' formation energies by 0.01 eV on average (0.3% of their size, and 0.02 eV at most). The search can miss a lower path or form. Of 53 routes that a test searched again, twice as hard and with other potentials, 4 ended with a saddle or a resting form over 0.1 eV lower, and 2 with one that much higher, by up to 23% of the barrier. Binding energies are less sure in proportion. The denser mesh moved 7 of them by 0.03 eV on average (9% of their size, and 0.06 eV at most), and the larger cells moved 10 by 0.04 eV (10%, and 0.14 eV at most).", "doubts": ["Some of these results are doubtful; see the notes after them."], "host": {"name": "Ru₂Al₃", "structure": "Os₂Al₃ type", "space_group": "I4/mmm (139)", "r²SCAN lattice constants, Å": [3.077, 3.077, 14.287], "r²SCAN bulk modulus, GPa": 194, "supercell": "125 sites, at least 13.01 Å from their images", "formation energy, eV per atom": {"r²SCAN": -0.77, "PBEsol": -0.67, "RPBE": -0.67, "optB86b-vdW": -0.67}, "r²SCAN mean Bader charges, e": {"Ru": -2.96, "Al": 1.98}, "r²SCAN chemical potentials, in eV from the pure elements'": {"Ru-rich": {"Ru": 0.0, "Al": -1.28}, "Al-rich": {"Ru": -1.91, "Al": 0.0}}}, "values": {"migration barrier, eV": {"r²SCAN": 3.04, "PBEsol": 3.02, "RPBE": 2.75, "optB86b-vdW": 2.88}, "vacancy's formation energy, eV": {"against pure Ru": {"r²SCAN": 2.63, "PBEsol": 2.42, "RPBE": 2.33, "optB86b-vdW": 2.38}, "Ru-rich": {"r²SCAN": 2.63, "PBEsol": 2.42, "RPBE": 2.33, "optB86b-vdW": 2.38}, "Al-rich": {"r²SCAN": 0.71, "PBEsol": 0.74, "RPBE": 0.64, "optB86b-vdW": 0.71}}, "activation energy with equilibrium vacancies, eV": {"Ru-rich": {"r²SCAN": 5.42, "PBEsol": 5.22, "RPBE": 4.89, "optB86b-vdW": 5.05}, "Al-rich": {"r²SCAN": 3.51, "PBEsol": 3.54, "RPBE": 3.21, "optB86b-vdW": 3.38}}, "r²SCAN binding energy of a pair 4.66 Å apart, partly with the quicker settings, eV": -0.07, "the path's highest hop that moves the guest": {"in which": "an atom of Ru moves 3.06 Å and the guest moves 2.23 Å", "its top over the lowest pair, eV": {"r²SCAN": 3.04, "PBEsol": 3.02, "RPBE": 2.75, "optB86b-vdW": 2.88}}, "directions": "That barrier is for travel within the (0 0 1) plane or any equivalent. A vacancy that goes further than 5.5 Å from the guest wasn't tried, and might open more directions at that barrier.", "migration barrier in all three dimensions (an upper bound), eV": {"r²SCAN": 6.86, "PBEsol": 6.77, "RPBE": 6.22, "optB86b-vdW": 6.47}}, "rates": {"about": "Each is log₁₀ of a rate in s⁻¹, as ν exp(−E/kT) with that functional's energy. ν is 3.2 THz, the frequency in a sine-shaped well of the limiting hop's r²SCAN height, length and mass. That leaves out the entropy and the number of equivalent hops, which can add two or more decades, and an error of 0.1 eV is 0.75 decades at 400 °C.", "one pair's passages over the highest saddle": {"100 °C": {"r²SCAN": -28.6, "PBEsol": -28.3, "RPBE": -24.6, "optB86b-vdW": -26.4}, "400 °C": {"r²SCAN": -10.3, "PBEsol": -10.1, "RPBE": -8.1, "optB86b-vdW": -9.1}, "800 °C": {"r²SCAN": -1.8, "PBEsol": -1.7, "RPBE": -0.4, "optB86b-vdW": -1.0}}}, "the lowest form, in r²SCAN": {"form": "The guest is on a site of Al, 0.11 Å from its centre. Empty or shared site: Ru (2.6 Å from the guest). An atom of Al (2.8 Å from the guest) stands on a site of Ru.", "guest's nearest atoms' distances, Å": {"Ru": [2.63, 2.63, 2.67, 2.71, 2.71, 2.75], "Al": [2.81, 2.86, 2.87, 3.05, 3.09, 3.2, 3.28]}, "guest's Bader charge, e": 1.5, "guest's Bader volume, Å³": 13.0, "guest's moment, μB": 0.0, "relaxation volume, Å³": 10.9, "atoms around the guest (x y z from it, Å)": "Ru -1.45 1.56 1.54; Ru -1.45 1.54 -1.56; Ru -1.47 -1.57 -1.58; Ru 1.67 -1.58 -1.43; Ru 1.65 1.50 1.54; Ru 1.66 1.55 -1.55; Al 1.86 -1.61 1.37; Al 0.13 -0.01 -2.86; Al 0.07 -0.02 2.86; Al -3.05 0.03 -0.06; Al 0.12 3.09 -0.03; Al 0.06 -3.20 -0.12; Al 3.28 0.12 -0.08"}, "the highest saddle, in r²SCAN": {"on a hop in which": "an atom of Ru moves 3.06 Å and the guest moves 2.23 Å", "guest's nearest atoms' distances, Å": {"Al": [2.71, 2.71, 2.75, 2.75, 2.83, 2.83, 2.85, 2.85, 3.38], "Ru": [2.95, 3.1, 3.1, 3.11]}, "guest's Bader charge, e": 1.25, "guest's Bader volume, Å³": 14.3, "guest's moment, μB": 0.0, "relaxation volume, Å³": 16.0, "atoms around the guest (x y z from it, Å)": "Al 1.92 1.66 -0.95; Al -1.92 1.66 -0.95; Al 1.79 -1.82 -1.03; Al -1.79 -1.82 -1.03; Ru 0.00 1.36 -2.44; Al -1.58 1.48 1.81; Al 1.58 1.48 1.82; Al 1.53 -1.61 1.79; Al -1.53 -1.60 1.79; Ru 0.00 2.92 0.43; Ru 3.06 -0.08 0.51; Ru -3.06 -0.08 0.51; Ru 0.00 -3.08 0.45; Al 0.00 -0.06 3.38"}, "path": {"about": "Energies here are r²SCAN's with the quicker settings, over form A, which is the lowest with the final ones. These hops can be repeated without end, and each round advances the guest by 3.08 Å along [1 0 0] on average.", "forms": {"A": {"energy, eV": 0.0, "form": "The guest is on a site of Al, 0.11 Å from its centre. Empty or shared site: Ru (2.6 Å from the guest). An atom of Al (2.8 Å from the guest) stands on a site of Ru."}, "B": {"energy, eV": 0.47, "form": "The guest is on a site of Ru, 0.28 Å from its centre. Empty site: Ru (3.2 Å from the guest)."}, "C": {"energy, eV": 0.36, "form": "The guest is on a site of Ru, 0.27 Å from its centre. Empty site: Ru (4.1 Å from the guest)."}, "D": {"energy, eV": 0.1, "form": "The guest is on a site of Ru, 0.53 Å from its centre. Empty site: Ru (2.5 Å from the guest)."}, "E": {"energy, eV": 0.18, "form": "The guest is on a site of Al, 0.14 Å from its centre. Empty or shared site: Ru (2.5 Å from the guest). An atom of Al (2.8 Å from the guest) stands on a site of Ru."}}, "hops": [{"from": "A", "to": "B", "in which": "an atom of Al moves 2.85 Å and the guest moves 2.52 Å", "top, eV": 2.36}, {"from": "B", "to": "C", "in which": "an atom of Ru moves 3.03 Å"}, {"from": "C", "to": "D", "in which": "an atom of Ru moves 3.06 Å and the guest moves 2.23 Å", "top, eV": 3.05}, {"from": "D", "to": "C", "in which": "an atom of Ru moves 3.06 Å and the guest moves 2.23 Å", "top, eV": 3.05}, {"from": "C", "to": "E", "in which": "an atom of Al moves 2.69 Å and the guest moves 2.37 Å", "top, eV": 1.62}, {"from": "E", "to": "E", "in which": "an atom of Al moves 2.65 Å and an atom of Al moves 2.65 Å", "top, eV": 1.96}, {"from": "E", "to": "C", "in which": "an atom of Al moves 2.69 Å and the guest moves 2.37 Å", "top, eV": 1.62}, {"from": "C", "to": "B", "in which": "an atom of Ru moves 3.03 Å"}, {"from": "B", "to": "A", "in which": "an atom of Al moves 2.85 Å and the guest moves 2.52 Å", "top, eV": 2.36}]}, "notes_on_the_results": {"doubts": ["The host's atoms are arranged otherwise in the lowest pair than round the lone vacancy. The other methods take r²SCAN's choice for each, which may itself make their binding energies differ."]}, "run_times": ["r²SCAN relaxation of the perfect supercell, in our DFT code (125 atoms): 48 s on 16 vCPUs (AMD EPYC).", "r²SCAN single points at the full cutoff, on the fine mesh with a search for lower electronic states, and on the coarse mesh, in our DFT code, 8 runs (124 to 125 atoms): 29 to 48 s each on one H100.", "single points in PBEsol, RPBE, optB86b-vdW, in our DFT code, 4 runs (124 to 125 atoms): 10 to 40 s each on one H100.", "relaxations of a reference crystal or molecule in each functional, in our DFT code, 8 runs (1 to 5 atoms): 5 to 53 s each on 8 vCPUs (AMD EPYC).", "a search for forms and paths with the learned potential PET-MAD-S 1.6, which only proposes structures (124 atoms): 3,063 s on 8 vCPUs (AMD EPYC).", "a stretch of the search for the lowest path, which is many r²SCAN relaxations and elastic bands, in our DFT code (124 atoms): 146 s on one H100.", "a search for single sites' forms with the learned potential PET-MAD-S 1.6, which only proposes structures, 2 runs (124 to 125 atoms): 64 to 248 s each on 4 vCPUs (Intel Xeon).", "r²SCAN relaxations of one site, in our DFT code, 2 runs (124 to 125 atoms): 64 to 99 s each on 8 vCPUs (AMD EPYC, AMD EPYC 9755)."]}